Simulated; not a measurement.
{"step": "a step that breaks O291–H293 and forms O100–H293, O177–Hf227 and Si228–O291, which the search gave in place of Si–O + H₂O → Si–OH + H–O", "site": "one of the stack's own Si–O bonds", "place": "1.0 Å into the amorphous SiO₂ from interface 1, the upper (110) face of Si under SiO₂", "stack": "HfO₂/SiO₂ on Si(110)", "model": "The clean cell has 290 atoms and is 10.9 × 11.5 Å in the plane. It repeats 15 Å of Si, 5 Å of amorphous SiO₂, 10 Å of amorphous HfO₂ and 5 Å of amorphous SiO₂, with no vacuum. The cell is a periodic stack of 15 Å of Si(110), at its own r²SCAN lattice in the plane, and 10 Å of amorphous HfO₂, of about 8.9 g/cm³, with 5 Å of amorphous SiO₂ between them on each side. The channel's two faces have 20 Si–O and 4 Si–H bonds. The film has just enough oxygen to close every shell. The learned potentials NEP89 and PET-MAD melted the film and cooled it over about 160 ps, with restraints that kept the faces' chosen bonds, the layers and a small dipole, and kept it from crystallising. It was chosen from several such quenches for a clean gap and a weak field in the channel, in r²SCAN. r²SCAN made and undid 24 defects in it, to let it settle, and relaxed its atoms and its period. A real interface has many local structures, and this is only one model.", "method": "Plane-wave PAW DFT in our DFT code, with waves that fade out about a cutoff of 510 eV and end at 561, the one k-point (¼, ¼, ¼) and 0.01 eV of Gaussian smearing. A model of springs sketched routes for this step, with its possible partners and the sides from which they meet. PET-MAD and another learned potential followed those, and proposed 4 routes. The meta-GGA r²SCAN took a single point at each one's top, and relaxed the ends of each, with all atoms free in a fixed lattice. It ran a climbing-image nudged elastic band of five inner images on 1 of them. The screened hybrid HSE06 then relaxed that route's ends and band again. The values in the double range-separated hybrid HISS are single points on HSE06's structures. The values in r²SCAN+rVV10 and the GGA RPBE are single points on r²SCAN's structures. The periodic images of each stage's fitted dipole are removed by this study's own model of layered dielectrics. Every functional's start, top and end were solved with a search for lower electronic states. This is one step at one site of one model, and another mechanism can be lower. The energies have no vibrations, tunnelling or temperature.", "known_errors": "Against 10 measured activation energies of H₂'s reaction with dangling bonds and of the H's loss, with zero-point terms, HSE06 was 0.35 eV off on average (16% of their size). That missed our marks, but beat predicting no change between like cases. The others' mean misses were: HISS 0.36 eV (17%), r²SCAN 0.39 eV (18%). At the Si and Ge of a channel, its barriers counted from H₂ in the gas were on average 0.33 eV too low (21%), and its energies to free an H atom 0.48 eV too high (18%). Some of the measured barriers count from H₂ dissolved in the oxide, which could move that first error by 0.1 eV (6%) either way. Those are all in Si, SiGe, SiC or SiO₂, and no other material's, passivant's or step's energy was checked. In 162 cases drawn at random, a wider search from another seed found a top over 0.1 eV lower in r²SCAN for 11, by up to 1.05 eV (65% of its barrier). In 124 cases, VASP's r²SCAN barrier on the same structures differed by 0.01 eV on average (0.9%).", "notes": ["The path was begun for the named step, so a more direct one between these ends can be much lower.", "In HSE06 and r²SCAN the step between the relaxed ends differs from its name, as O100–Si175 is bonded at both ends, Si228–O291 also forms and Si175–O291 is bonded at both ends.", "In HSE06 the program warned that an end may lie above its minimum, which would make the barrier from it too low.", "In HSE06 and r²SCAN an atom over 5 Å away moves by over 0.4 Å between the ends, so the energies may include a change in the stack itself."], "conventions": "The reaction energy is the end's less the start's. Each is this route's own local minimum, with the reactants or the products side by side, and their lowest form can lie well under it. Atoms keep their numbers in the clean stack, but for added ones and the site's own H, which follow those, and z runs across the layers. Each near atom is given in one periodic image, so a bond may cross the cell's edge. An IAO charge is an atom's charge in our DFT code's intrinsic atomic orbitals.", "bonds_in_HSE06": {"broken": ["O291–H293"], "formed": ["O100–H293", "O177–Hf227", "Si228–O291"]}, "barrier_eV": {"HSE06": 0.69, "HISS": 0.75, "r²SCAN": 0.7, "r²SCAN+rVV10": 0.69, "RPBE": 0.7}, "reverse_barrier_eV": {"HSE06": 0.36, "HISS": 0.41, "r²SCAN": 0.36, "r²SCAN+rVV10": 0.36, "RPBE": 0.31}, "reaction_energy_eV": {"HSE06": 0.32, "HISS": 0.34, "r²SCAN": 0.34, "r²SCAN+rVV10": 0.33, "RPBE": 0.39}, "eV over the neutral site alone and H₂O in the gas": {"start": {"HSE06": 0.4, "HISS": 0.34, "r²SCAN": 0.2, "r²SCAN+rVV10": -0.04, "RPBE": 0.94}, "top": {"HSE06": 1.09, "HISS": 1.09, "r²SCAN": 0.9, "r²SCAN+rVV10": 0.65, "RPBE": 1.65}, "end": {"HSE06": 0.72, "HISS": 0.68, "r²SCAN": 0.54, "r²SCAN+rVV10": 0.29, "RPBE": 1.33}}, "agreement_of_the_functionals": {"spread_of_the_barrier": "0.06 eV, or 9% of HSE06's barrier", "all_give_the_reaction_energy_one_sign": true}, "paths": {"HSE06": {"distance_along_it_angstrom": [0.0, 0.82, 1.48, 2.16, 2.75, 3.57, 4.57], "uncorrected_energy_eV": [0.0, 0.05, 0.03, -0.02, 0.06, 0.73, 0.4], "lengths_angstrom": {"O100–Si175": [1.63, 1.62, 1.61, 1.61, 1.62, 1.7, 1.78], "O100–H293": [2.37, 2.32, 2.31, 2.37, 1.84, 1.12, 0.97], "Si175–O291": [1.99, 2.2, 2.38, 2.45, 2.45, 2.07, 1.78], "O177–Hf227": [3.09, 2.82, 2.5, 2.42, 2.43, 2.42, 2.41], "Si228–O291": [2.39, 2.21, 2.05, 2.0, 1.99, 1.89, 1.85], "O291–H293": [1.01, 0.98, 0.97, 0.97, 0.97, 1.31, 2.01]}}, "r²SCAN": {"distance_along_it_angstrom": [0.0, 0.9, 1.76, 2.35, 3.25, 3.81, 4.46], "uncorrected_energy_eV": [0.0, 0.04, 0.01, 0.05, 0.75, 0.48, 0.42], "lengths_angstrom": {"O100–Si175": [1.63, 1.62, 1.61, 1.62, 1.7, 1.76, 1.78], "O100–H293": [2.35, 2.3, 2.34, 1.91, 1.12, 0.98, 0.97], "Si175–O291": [2.0, 2.24, 2.43, 2.51, 2.09, 1.84, 1.79], "O177–Hf227": [3.1, 2.8, 2.44, 2.44, 2.43, 2.43, 2.42], "Si228–O291": [2.39, 2.21, 2.03, 1.98, 1.88, 1.84, 1.85], "O291–H293": [1.01, 0.98, 0.97, 0.97, 1.32, 1.82, 2.04]}}}, "hydrogen's_vibrations_in_r²SCAN": {"moving_atoms_with_all_others_held": ["H293"], "harmonic_modes_per_cm": {"start": [969, 1250, 2778], "top": ["592i", 1160, 1961], "end": [556, 1138, 3524]}, "zero_point_energy_to_add_eV": {"barrier": {"H": -0.116, "D": -0.082}, "reverse_barrier": {"H": -0.13, "D": -0.092}, "reaction_energy": {"H": 0.014, "D": 0.01}}}, "rates": {"about": "Estimates as (kT/h) exp(−barrier/kT), with any zero-point term above, and with no entropy or tunnelling. They are for atoms that already lie as at that end, so the supply of a reactant isn't in them. A barrier under 0.15 eV has none, nor has a path with no top between its ends, or an end that is held or that lies over a dip. The isotope ratio is from the harmonic partition functions of the modes above. An error of 0.1 eV is a factor of 18 at 125 °C, and of 6 at 400 °C.", "forward at 125 °C": {"log10_per_second": {"HSE06": 5.7, "HISS": 4.9, "r²SCAN": 5.5, "r²SCAN+rVV10": 5.7, "RPBE": 5.5}, "spread_in_decades": 0.8, "rate_over_that_with_D_for_every_moving_H": 2.8}, "forward at 400 °C": {"log10_per_second": {"HSE06": 8.8, "HISS": 8.4, "r²SCAN": 8.8, "r²SCAN+rVV10": 8.8, "RPBE": 8.8}, "spread_in_decades": 0.4, "rate_over_that_with_D_for_every_moving_H": 2.0}, "reverse at 125 °C": {"log10_per_second": {"HSE06": 10.0, "HISS": 9.4, "r²SCAN": 10.0, "r²SCAN+rVV10": 10.0, "RPBE": 10.6}, "spread_in_decades": 1.2, "rate_over_that_with_D_for_every_moving_H": 3.4}, "reverse at 400 °C": {"log10_per_second": {"HSE06": 11.4, "HISS": 11.1, "r²SCAN": 11.4, "r²SCAN+rVV10": 11.4, "RPBE": 11.8}, "spread_in_decades": 0.7, "rate_over_that_with_D_for_every_moving_H": 2.3}}, "electrons_in_HSE06": {"gap of Si, eV": 1.13, "start": {"iao_charges": {"O291": -0.69, "H292": 0.41, "H293": 0.4, "O100": -0.91, "Si175": 1.76}}, "top": {"iao_charges": {"O291": -0.76, "H292": 0.41, "H293": 0.4, "O100": -0.79, "Si175": 1.78}}, "end": {"iao_charges": {"O291": -0.79, "H292": 0.41, "H293": 0.42, "O100": -0.72, "Si175": 1.77}}}, "ends_in_HSE06": {"start": [{"atom": "O291", "bonds_angstrom": {"H292": 0.963, "H293": 1.006, "Si175": 1.994}, "bond_angles_degrees": [102.9, 106.1, 115.2]}, {"atom": "H292", "bonds_angstrom": {"O291": 0.963}}, {"atom": "H293", "bonds_angstrom": {"O291": 1.006}}, {"atom": "O100", "bonds_angstrom": {"Si175": 1.629, "Si88": 1.656}, "bond_angles_degrees": [132.4]}, {"atom": "Si175", "bonds_angstrom": {"O100": 1.629, "O167": 1.632, "O189": 1.643, "O209": 1.662, "O291": 1.994}}], "end": [{"atom": "O291", "bonds_angstrom": {"H292": 0.97, "Si175": 1.783, "Si228": 1.851}, "bond_angles_degrees": [94.6, 117.3, 126.9]}, {"atom": "H292", "bonds_angstrom": {"O291": 0.97}}, {"atom": "H293", "bonds_angstrom": {"O100": 0.968}}, {"atom": "O100", "bonds_angstrom": {"H293": 0.968, "Si175": 1.778, "Si88": 1.793}, "bond_angles_degrees": [108.2, 110.7, 132.7]}, {"atom": "Si175", "bonds_angstrom": {"O167": 1.616, "O189": 1.658, "O209": 1.659, "O100": 1.778, "O291": 1.783}}]}, "near_atoms_in_HSE06_angstrom": {"start": {"H293": [1.31, 0.74, 0.25], "O100": [-0.06, -0.96, -0.65], "O291": [0.95, 0.3, 1.08], "H292": [1.73, 0.23, 1.64], "Si175": [0.28, -1.56, 0.83], "Si88": [-1.2, -1.37, -1.78], "O97": [-0.74, 2.61, 0.02], "O99": [2.37, 1.37, -0.56], "O189": [-0.6, -1.23, 2.18], "Si228": [-0.49, 0.19, 2.98], "O167": [1.79, -1.93, 1.35], "O164": [-1.36, 1.33, 2.26], "Si85": [-1.48, 2.39, -1.46], "Si93": [-2.77, 0.33, -1.48], "O209": [-0.31, -3.08, 0.48], "Si254": [-1.09, 2.77, 1.58], "Si87": [2.93, 0.84, -2.08], "O286": [0.98, 0.6, 3.56], "Si73": [0.14, -1.39, -3.7], "Si76": [1.38, 0.6, -3.73], "Si136": [3.23, 2.54, 0.28], "O163": [3.09, 2.26, 1.85], "Si212": [2.49, -3.37, 1.31], "O101": [2.93, -3.56, -0.21], "Si125": [0.0, -4.58, 0.91], "O272": [1.47, -4.61, 1.59], "Hf275": [2.73, 2.13, 3.83], "O177": [4.34, -3.01, 5.11], "Hf227": [-4.95, -5.19, 3.63]}, "top, those over 0.1 Å from the start": {"H293": [0.0, 0.0, 0.0], "O100": [-0.24, -0.97, -0.49], "O291": [0.52, 0.29, 1.16], "H292": [1.43, 0.58, 1.0], "Si175": [0.17, -1.74, 0.97], "Si88": [-1.32, -1.39, -1.8], "O97": [-0.87, 2.58, 0.04], "O99": [2.43, 1.2, -0.41], "O189": [-0.65, -1.37, 2.33], "Si228": [-0.32, 0.23, 2.85], "O164": [-1.42, 1.31, 2.33], "O209": [-0.39, -3.18, 0.47], "Si254": [-1.19, 2.74, 1.62], "Si87": [2.9, 0.78, -1.98], "O286": [1.1, 0.67, 3.54], "O101": [2.83, -3.52, -0.26], "Si125": [-0.02, -4.69, 0.9], "O177": [4.71, -3.26, 4.81], "Hf227": [-4.91, -5.02, 3.75]}, "end, those over 0.1 Å from the start": {"H293": [0.09, -0.03, -0.71], "O291": [0.5, 0.2, 1.24], "H292": [1.37, 0.56, 1.02], "Si175": [0.23, -1.54, 0.98], "Si88": [-1.34, -1.44, -1.88], "O97": [-0.86, 2.55, 0.05], "O99": [2.35, 1.19, -0.43], "O189": [-0.64, -1.36, 2.38], "Si228": [-0.32, 0.23, 2.9], "O164": [-1.4, 1.34, 2.38], "O209": [-0.37, -2.99, 0.44], "Si87": [2.87, 0.76, -1.99], "O286": [1.1, 0.69, 3.59], "Si136": [3.19, 2.44, 0.3], "O101": [2.79, -3.58, -0.25], "Si125": [-0.09, -4.51, 0.9], "O272": [1.37, -4.55, 1.6], "O177": [4.72, -3.26, 4.8], "Hf227": [-4.9, -5.02, 3.75]}}, "run_times": ["r²SCAN relaxation in our DFT code (290 atoms): 198 s on 16 vCPUs (AMD EPYC).", "r²SCAN single point with a search for lower states in our DFT code, 4 runs (290 to 293 atoms): 184 to 558 s each on 32 vCPUs (AMD EPYC, Intel Xeon).", "sketches of the reaction's routes from a model of springs: 4 s on 2 vCPUs (AMD EPYC).", "searches for saddles and their ends with a learned potential, and not DFT (293 atoms): 82 s on one shared H100.", "r²SCAN single point in our DFT code, 4 runs (293 atoms): 127 to 271 s each on 16 vCPUs (Intel Xeon, Intel Xeon Platinum 8375C).", "r²SCAN relaxation of a reaction's end in our DFT code, 8 runs (293 atoms): 271 to 1,184 s each on 16 vCPUs (AMD EPYC, AMD EPYC 9755, Intel Xeon).", "search of the reaction's routes with the learned potential PET-MAD (293 atoms): 681 s on 16 vCPUs (AMD EPYC).", "r²SCAN elastic band in our DFT code (293 atoms): 959 s on 32 vCPUs (AMD EPYC).", "HSE06 relaxation in our DFT code (290 atoms): 464 s on 32 vCPUs (AMD EPYC).", "HSE06 single point with a search for lower states in our DFT code (290 atoms): 86 s on one H200.", "HSE06 relaxation of a reaction's end in our DFT code, 2 runs (293 atoms): 666 to 734 s each on 32 vCPUs (AMD EPYC 9755).", "HSE06 elastic band in our DFT code (293 atoms): 166 s on one H100.", "HSE06 single point with a search for lower states in our DFT code, 3 runs (293 atoms): 69 to 70 s each on one H100.", "HISS single point with a search for lower states in our DFT code, 3 runs (293 atoms): 91 to 92 s each on one H100.", "HISS single point with a search for lower states in our DFT code (290 atoms): 100 s on one H200.", "RPBE single point with a search for lower states in our DFT code, 4 runs (290 to 293 atoms): 104 to 188 s each on 32 vCPUs (AMD EPYC, Intel Xeon).", "r²SCAN+rVV10 single point with a search for lower states in our DFT code, 4 runs (290 to 293 atoms): 115 to 150 s each on 32 vCPUs (AMD EPYC).", "r²SCAN displacements of hydrogen in our DFT code, 3 runs (293 atoms): 286 to 1,122 s each on 16 vCPUs (AMD EPYC, Intel Xeon)."]}